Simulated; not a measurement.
{"formula": "BaSrAg2Se2F2", "space_group": "P4mm", "property": "surface energy and band edges", "of": {"face": "(1 0 0)", "terminations": ["BaAgSeF, with SrAgSeF at 2.13 Å beneath it as cut", "SrAgSeF, with BaAgSeF at 2.13 Å beneath it as cut"]}, "method": {"name": "r²SCAN on a slab, with HSE06 for the band edges that are marked so", "program": "dft", "known_error": "In our tests on ten faces, ionisation energies were on average 0.4 eV off in HSE06 and 0.8 in r²SCAN, and up to 1.1 and 1.7 too low (MgO), and seven faces' affinities 0.3 and 0.4 eV off on average, and up to 0.9 and 1.2; the surface energy is untested."}, "notes": ["The band edges are the crystal's own, and leave out the face's states in the gap, which either side may hold.", "The cut breaks 5.0 Ag–Se (2.77 to 2.78 Å), 5.0 Ba–Se (3.37 Å), 5.0 Sr–Se (3.34 Å), 2.5 Ba–F (2.65 Å) and 2.5 Sr–F (2.50 Å) bonds per nm², besides 5.0 Ag–Ag (3.01 Å) contacts, for the two new faces together.", "The slab's two sides differ, so its energy and stress are their means, and any pair of numbers is in the order of the terminations.", "The slab is bare and stoichiometric. A learned potential (PET-OMat) chose its cut and starting positions, from which r²SCAN relaxed it, with its middle held. A reconstruction may have been missed.", "The remaining notes are on the crystal's structure and ground state.", "r²SCAN puts Cu's and Ag's filled d levels too high, so such a compound's gap is typically 0.6 to 1.1 eV too narrow, and can close."], "caution": "Some of these results are doubtful; see the notes after them.", "values": {"mean_surface_energy_J_per_m2": 0.69, "ionisation_energy_eV": [3.91, 4.59], "electron_affinity_eV": [2.29, 2.97], "ionisation_energy_hse06_eV": [4.24, 4.92], "electron_affinity_hse06_eV": [2.11, 2.79], "filled_surface_states_above_valence_top_eV": 0.5, "mean_tensile_surface_stress_averaged_over_directions_N_per_m": -0.2, "outer_atoms_move_out_from_slab_middle_A": [{"Ag": -0.36, "Ba": -0.1, "Se": 0.04, "F": -0.05}, {"Ag": -0.36, "Sr": -0.3, "Se": 0.14, "F": 0.08}]}, "structure": {"cell": {"a": 4.256, "c": 9.424}, "sites": [["Ag", "2c", 0.5, 0, 0], ["Ba", "1a", 0, 0, 0.3513], ["Sr", "1b", 0.5, 0.5, 0.6582], ["Se", "1a", 0, 0, 0.8124], ["Se", "1b", 0.5, 0.5, 0.1905], ["F", "2c", 0.5, 0, 0.5182]], "relaxed_in": "r²SCAN", "starting_structure": "a calculated one from the Open Quantum Materials Database", "slab": {"atoms": 40, "thickness_A": 21.3, "surface_cell": {"a": 4.26, "b": 9.42, "gamma": 90.0}}}, "ground_state": {"method": "r²SCAN", "program": "dft", "energy_above_hull_meV_per_atom": 7, "magnetic_order": "none"}, "notes_on_the_results": {"notes": ["Those differ slightly, which adds to the error of any difference between the runs, and can by itself fail a check."]}, "run_times": {"this_property": ["The learned potential PET-OMat, first guess at the structure, which DFT may not use (8 atoms): 10 s on 4 vCPUs (AMD EPYC).", "The learned potential PET-OMat, screening and relaxations of candidate slabs, 5 runs (at most 128 atoms): from 26 s (1 face) to 5.6 min (12 faces) on 16 vCPUs (AMD EPYC), summing to 9.8 min.", "r²SCAN single point, 9 runs: from 21 s (16 atoms, 567 k-points) to 2.2 min (48 atoms, 81 k-points, cell with vacuum) on 16 vCPUs (AMD EPYC), summing to 7.0 min.", "r²SCAN single point, 7 runs: from 12 s (8 atoms, 70 k-points) to 50 s (24 atoms, 15 k-points, cell with vacuum) on 4 vCPUs (AMD EPYC), summing to 2.6 min.", "r²SCAN relaxation in a fixed cell, 2 runs (8 k-points, cell with vacuum): 22 s (24 atoms, 6 steps) and 42 s (40 atoms, 7 steps) on 16 vCPUs (AMD EPYC).", "r²SCAN single point with band energies (40 atoms, 15 k-points, bands at 21 k-points, cell with vacuum): 58 s on 16 vCPUs (AMD EPYC).", "r²SCAN single point with band energies, 2 runs (8 atoms, bands at 1 k-point): 10 s (64 k-points) and 10 s (75 k-points) on 4 vCPUs (AMD EPYC).", "HSE06 single point (8 atoms, 64 k-points): 14 s on 16 vCPUs (AMD EPYC).", "HSE06 single point (24 atoms, 6 k-points, cell with vacuum): 59 s on 16 vCPUs (AMD EPYC).", "r²SCAN single point, 4 runs (cell with vacuum): from 79 s (32 atoms, 81 k-points) to 3.9 min (48 atoms, 81 k-points) on 16 vCPUs (AMD EPYC), summing to 10 min.", "r²SCAN relaxation in a fixed cell, 3 runs (cell with vacuum): from 1.7 min (32 atoms, 9 k-points, 4 steps) to 12 min (48 atoms, 36 k-points, 4 steps) on 16 vCPUs (AMD EPYC), summing to 16 min.", "r²SCAN single point with band energies (48 atoms, 81 k-points, bands at 10 k-points, cell with vacuum): 5.1 min on 16 vCPUs (AMD EPYC).", "Together these used 14 vCPU-hours.", "These runs were for 7 cuts of its faces together."]}}